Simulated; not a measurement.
{"formula": "HgCdSeS", "space_group": "R3m", "property": "point defect", "of": {"defect": "F on S's site"}, "method": {"name": "r²SCAN+rVV10 supercell at one k-point, searched from several starting structures in PBEsol, corrected for its size, and set against HSE06's band edges", "program": "VASP 6.6.1, with our DFT code for the band edges and the permittivity, and pydefect 0.10.1 for the correction"}, "notes": ["F₂ is taken as no richer than at 1000 K and 1 bar, and all else is at 0 K.", "The remaining notes are on the crystal's structure and ground state.", "The ground state's two gaps alone don't show whether spin–orbit coupling has inverted the bands."], "caution": "Some of these results are doubtful; see the notes after them.", "values": {"host_band_gap_eV": 0.69, "stable_charges": [1, 0], "transition_levels": [{"charges": "+1/0", "above_valence_band_eV": 0.69, "below_conduction_band_eV": 0.01, "kind": "shallow donor"}], "formation_energy_with_fermi_level_at_valence_band_top_eV": {"+1": 0.5, "0": 1.18, "-1": 2.04}, "formation_energy_with_fermi_level_in_mid_gap_eV": 0.84, "growth_for_these_energies": {"favours_the_defect": "most", "chemical_potentials_from_elements_at_0_K_eV": {"F": -3.32, "S": -0.63}, "in_equilibrium_with": ["the phases into which the crystal would decompose, in its place", "elemental Hg", "solid CdS from the Materials Project", "solid HgSe from the Materials Project", "solid CdF₂ from the Materials Project", "solid CdSe from the Materials Project"]}}, "structure": {"cell": {"a": 4.239, "c": 20.782}, "sites": [["Hg", "3a", 0, 0, 0], ["Cd", "3a", 0, 0, 0.4917], ["Se", "3a", 0, 0, 0.6192], ["S", "3a", 0, 0, 0.1227]], "relaxed_in": "r²SCAN+rVV10", "starting_structure": "a calculated one from the Alexandria database"}, "ground_state": {"method": "r²SCAN+rVV10", "program": "our DFT code", "energy_above_hull_meV_per_atom": 37, "magnetic_order": "none"}, "notes_on_the_results": {"notes": ["Charges from +1 to −1 were calculated, in a supercell of 48 atoms whose images lie 11.2 Å apart. There, at one mean-value k-point, away from Γ, VASP relaxed 13 defect structures with PBEsol, and then, with r²SCAN+rVV10, the best at each charge that the defect held. A relaxation stops, often at its first step in the second functional, once it is predicted to gain under 4 meV more in the first or 8 meV in the second, and that gain is counted. One that runs out of steps may have up to 50 meV left. The size correction (after Kumagai and Oba) uses a static permittivity of 13.1 to 15.6 by axis, from our DFT code's perturbation theory with r²SCAN. That functional gives this crystal a direct gap of only 0.21 eV, so the permittivity is a rough one, from a coarse k-mesh that avoids the points of high symmetry.", "Aligned by the mean electrostatic potential, HSE06's valence-band top lies 0.26 eV below r²SCAN+rVV10's, and its conduction-band bottom 0.27 eV above r²SCAN+rVV10's, whose gap is 0.16 eV with the supercell's settings. These values leave out spin–orbit coupling, which narrows the ground state's gap by 0.08 eV. Unless it is said below, a deep level stays put while those edges move, so its depth changes by that edge's shift.", "The level (+1/0) is shallow: no deeper state of its electron was found by a search that began in PBEsol, and a hydrogen-like model with a calculated band mass of 0.07 free-electron masses binds it by under 0.01 eV. No negative state was found to be stable in the gap (though the crossing (+1/−1) lies only 0.08 eV inside the conduction band).", "At a charge of +1, it has 2 Cd at 2.22 Å, where S had 1 Hg at 2.55 Å and 3 Cd at 2.56 Å (of which 1 Hg is now 3.39 Å away and 1 Cd is now 3.68 Å away), and lies 0.6 Å off the site.", "At a charge of −1 it or the atoms near it can rearrange, but the best such structure that was found misses being stable by 0.17 eV where it comes nearest: it has 2 Cd at 2.20 Å and 1 Hg at 2.74 Å, where S had 1 Hg at 2.55 Å and 3 Cd at 2.56 Å (of which 1 Cd is now 3.73 Å away), and lies 1.3 Å off the site, and one Hg atom has moved 1.4 Å towards the defect's site.", "These energies put the crystal 37 meV per atom above its competing phases of other formulas, so it is taken as level with them, which narrows the chemical potentials' range or fixes them.", "With so narrow a gap in r²SCAN the bands are far from parabolic, so the band mass is rough, and so is a shallow level's depth. Only the nearest neighbours are listed, so longer bonds may be left out.", "The remaining notes are on the crystal's structure and ground state.", "In r²SCAN+rVV10, a gap as narrow as this crystal's is often half the real one, or less."], "on_the_method": {"known_error": "Twenty donors' levels were 0.15 eV from measured ones on average, but the seven deeper than 0.1 eV were 0.4 off and the worst 1.4; formation energies were 0.5 eV off for Schottky and Frenkel pairs, nearly all in halides, and a like calculation of neutral oxygen vacancies was 0.8 eV off."}}, "run_times": {"this_property": ["Our DFT code, r²SCAN single point, 2 runs (4 atoms): 6 s (108 k-points) and 12 s (392 k-points) on 4 vCPUs (AMD EPYC).", "Our DFT code, r²SCAN single point with band energies, 4 runs (4 atoms, 242 k-points): from 7 s (bands at 12 k-points) to 20 s (bands at 150 k-points) on 4 vCPUs (AMD EPYC), summing to 45 s.", "Our DFT code, HSE06 single point with band energies, 2 runs (4 atoms, 196 k-points): 29 s (bands at 1 k-point) and 58 s (bands at 3 k-points) on 16 vCPUs (AMD EPYC).", "Our DFT code, r²SCAN single point with band energies (4 atoms, 196 k-points, bands at 4 k-points): 8 s on 4 vCPUs (Intel Xeon Platinum 8488C).", "Our DFT code, r²SCAN DFPT permittivity and Born charges with their ground state (4 atoms, 108 k-points): 4.6 min on 4 vCPUs (Intel Xeon Platinum 8259CL).", "Our DFT code, r²SCAN DFPT Γ-point phonons with their ground state (4 atoms, 108 k-points): 3.9 min on 4 vCPUs (Intel Xeon 6975P-C).", "pydefect, finite-size charge corrections, 11 runs: 2 to 3 s each on 4 vCPUs (AMD EPYC), summing to 32 s.", "Its runs, timed or not, include those on the perfect crystal, and any on an element, but not those behind its hull of competing phases."]}}